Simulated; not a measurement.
{"formula": "ZnMnSiO5", "space_group": "P-1", "property": "effective masses", "method": {"name": "r²SCAN+U without spin–orbit coupling or phonons, as the bare bands' conductivity masses, averaged over each edge's carriers at 300 K", "program": "The DFT code and BoltzTraP2 26.3.1"}, "notes": ["A carrier's mass is the harmonic mean over directions.", "The distance to the next band is the least at one k-point, among the states within 0.1 eV of the edge.", "The moments are held in their order, which a real crystal may have lost at 300 K. Another order, even of nearly the same energy, can halve or double a heavy mass.", "These masses can depend strongly on the U, and with the same U two codes differed by a quarter in one of our tests. Real carriers in such a crystal may hop as small polarons, which are left out.", "The remaining notes are on the crystal's structure and ground state.", "In our tests on oxides, the gap in r²SCAN with a U missed measured ones by 0.5 eV on average, and was about as often too wide as too narrow.", "r²SCAN+U can choose the wrong magnetic order, or give one to a crystal that really has none."], "caution": "Some of these results are doubtful; see the notes after them.", "values": {"electron_mass_mₑ": 6.2, "electron_masses_by_direction_mₑ": {"at 2° from c": 2.8, "at 15° from a": 13, "at 2° from the normal to the ac plane": 21}, "electron_density_of_states_mass_mₑ": 7.9, "effective_density_of_conduction_states_at_300_K_per_cm3": 5.6e+20, "distance_to_the_next_conduction_band_of_its_spin_eV": 0.04, "hole_mass_mₑ": 4.3, "hole_masses_by_direction_mₑ": {"at 9° from [111]": 2.6, "at 22° from a": 5.3, "at 13° from [1−11]": 8.3}, "hole_density_of_states_mass_mₑ": 3.4, "effective_density_of_valence_states_at_300_K_per_cm3": 1.5e+20, "distance_to_the_next_valence_band_of_its_spin_eV": 0.03}, "structure": {"cell": {"a": 5.119, "b": 5.305, "c": 6.939, "alpha": 106.25, "beta": 106.08, "gamma": 102.44}, "sites": [["Zn", "2i", 0.2966, 0.6704, 0.2685], ["Mn", "1a", 0, 0, 0], ["Mn", "1b", 0, 0, 0.5], ["Si", "2i", 0.3161, 0.6623, 0.7622], ["O", "2i", 0.1167, 0.9537, 0.2636], ["O", "2i", 0.0669, 0.6583, 0.8691], ["O", "2i", 0.2504, 0.7984, 0.5773], ["O", "2i", 0.3153, 0.3434, 0.6496], ["O", "2i", 0.3719, 0.2036, 0.0523]], "relaxed_in": "r²SCAN+U (U = 1.7 eV on Mn)", "starting_structure": "a calculated one from the Alexandria database"}, "ground_state": {"method": "r²SCAN+U", "program": "dft", "energy_above_hull_meV_per_atom": 76, "magnetic_order": "antiferromagnetic"}, "notes_on_the_results": {"notes": ["The magnetic cell is twice as large as the crystal's primitive cell. That folds the bands, so the next band can be the same one, brought from another wavevector.", "The remaining notes are on the crystal's structure and ground state.", "The crystal's relaxation moved far from the starting structure."], "on_the_method": {"known_error": "We have no test on magnets or on bands as narrow as its electrons' and holes', whose masses depend strongly on the functional and the U, and whose real carriers often hop as small polarons."}}, "run_times": {"this_property": ["r²SCAN+U single point with band energies, 5 runs (32 atoms, 140 k-points, spin-polarised): from 48 s (bands at 86 k-points) to 1.9 min (bands at 293 k-points) on 16 vCPUs, summing to 7.0 min.", "BoltzTraP2, band interpolation and Boltzmann transport (32 atoms, 16 bands, 608 irreducible k-points): 11 s on 4 vCPUs (AMD EPYC).", "Together these used 1.9 vCPU-hours."]}}